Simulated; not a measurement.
{"material": "amorphous Be₀.₉Ti₀.₁O₁.₁ on Ge", "family": "amorphous insulators on silicon, germanium and other cubic channels", "design": {"channel": "Ge", "host": "Be", "guest": "Ti", "share": 0.1, "nitrogen": 0}, "what": "one periodic stack of amorphous Be₀.₉Ti₀.₁O₁.₁ and Ge(001), with two interfaces", "formula": "Be75Ti8Ge88O107", "method": "A stack is periodic, with two abrupt interfaces on Ge(001), and has no native oxide, interlayer, hydrogen or fixed charge. The insulator has just enough extra anions to take the electrons of the faces' cut bonds. The insulator was melted and quenched between the faces by the learned potential PET-MAD, with every mass set to 25 u, under restraints that keep the channel whole, its back bonds free of anions, the anions apart and the film unpolarised. Then r²SCAN relaxed it for up to about eight steps at one k-point, with the channel's inner planes held, and lined up the two sides by the potentials at their atoms. The insulator's edges are medians over 6 cells of the glass alone, which PET-MAD quenched and r²SCAN relaxed. They are from PBE0 with 1/ε∞ of exact exchange, in one snapshot of PET-MAD's zero-point and 300 K vibrations. The channel's edges are HSE06's at r²SCAN's lattice, with the valence edge raised as spin–orbit coupling raises r²SCAN's. The code is our DFT code, but for the channel's lattice and spin–orbit shift and the glass's ε∞, which are VASP's.", "check_against_measurements": {"summary": "This method failed its check, against internal photoemission from one group on 12 channels and photoemission from seven groups on silicon. Between channels, a change in the insulator's conduction edge over the channel's valence edge was 0.68 eV off (root mean square), where 0.5 was allowed and predicting no change gives 0.70. A change of insulator was 0.69 eV off for electrons, against 0.64, and 0.87 for holes, against 0.92. Without silica, both were about twice as far off as predicting no change. Against internal photoemission, the conduction edges of insulators other than silica lay 0.5 eV too low on silicon, on average, and 0.5 eV too high on germanium. Barriers for holes were 0.7 eV too high on average, and Al₂O₃'s and HfO₂'s on silicon 0.9 to 2.3 eV too high. Nine of the alloy channels weren't compared, SiGe among them. The channel's gap, which the barrier for electrons subtracts, is unchecked, as are the density, the permittivity and the bonds.", "properties": {}}, "caveats": ["The potential feels no long-range field, and it sets where the ions near the interface end up, and so the interface's dipole. Melting eight pairs again in r²SCAN moved their mean barriers by up to 0.7 eV, and the standard errors leave that out.", "A stack has a gap if r²SCAN gives it over 0.3 eV at its one k-point. The others are averaged in, and the mean is unsound if they are the majority.", "By our own rule, a cell is partly crystallised if its cations' strongest Bragg peak is over half a perfect crystal's. Glassy ones have 0.15 to 0.4 of it, and some lie between.", "The hybrid's gaps of these glasses can miss those of real films by about 2 eV either way. Silica's is 9.9 eV against a measured 8.9 (Afanas'ev and Stesmans, 2000)."], "this_stack": {"electron_barrier_ev": 3.068, "hole_barrier_ev": 2.99, "r2scan_gap_at_one_k_point_ev": 0.46}, "mean_of_all_stacks": {"electron_barrier_ev": 2.776, "hole_barrier_ev": 3.285, "percent_with_a_gap": 80.0}, "partly_crystallised": false, "strongest_bragg_peak_of_the_cations": 0.153, "mean_atom_of_the_channel_faces": {"bonds_to_insulator_anions": 2.0, "bonds_to_insulator_cations": 0.062, "bonds_along_the_face": 0.125, "share_with_under_four_bonds": 0.0}, "largest_force_left_ev_angstrom": 0.155, "quench_ps": 15.3, "structure_from_learned_potential": {"lattice_angstrom": [[11.361, 0.0, 0.0], [0.0, 11.361, 0.0], [0.0, 0.0, 29.574]], "sites_fractional": [["Ge", 0.9789, 0.9853, 0.47], ["Ge", 0.2255, 0.2497, 0.4869], ["Ge", 0.9785, 0.477, 0.4831], ["Ge", 0.2868, 0.7948, 0.4814], ["Ge", 0.4616, 0.9601, 0.4817], ["Ge", 0.7578, 0.2615, 0.4782], ["Ge", 0.5122, 0.5287, 0.4772], ["Ge", 0.7337, 0.7534, 0.4664], ["Ge", 0.112, 0.3669, 0.4317], ["Ge", 0.3695, 0.1289, 0.4395], ["Ge", 0.1363, 0.8806, 0.4305], ["Ge", 0.3627, 0.63, 0.4326], ["Ge", 0.6216, 0.38, 0.4316], ["Ge", 0.8632, 0.1234, 0.4274], ["Ge", 0.604, 0.8814, 0.4258], ["Ge", 0.8754, 0.6195, 0.4323], ["Ge", 0.9941, 0.2465, 0.3826], ["Ge", 0.2551, 0.0095, 0.3845], ["Ge", 0.0043, 0.7486, 0.3859], ["Ge", 0.2426, 0.4954, 0.3863], ["Ge", 0.4967, 0.2477, 0.3873], ["Ge", 0.7415, 0.9976, 0.3819], ["Ge", 0.492, 0.7425, 0.3819], ["Ge", 0.7504, 0.4991, 0.3837], ["Ge", 0.125, 0.125, 0.3361], ["Ge", 0.375, 0.375, 0.3361], ["Ge", 0.125, 0.625, 0.3361], ["Ge", 0.375, 0.875, 0.3361], ["Ge", 0.625, 0.125, 0.3361], ["Ge", 0.875, 0.375, 0.3361], ["Ge", 0.625, 0.625, 0.3361], ["Ge", 0.875, 0.875, 0.3361], ["Ge", 0.0, 0.0, 0.2881], ["Ge", 0.25, 0.25, 0.2881], ["Ge", 0.0, 0.5, 0.2881], ["Ge", 0.25, 0.75, 0.2881], ["Ge", 0.5, 0.0, 0.2881], ["Ge", 0.75, 0.25, 0.2881], ["Ge", 0.5, 0.5, 0.2881], ["Ge", 0.75, 0.75, 0.2881], ["Ge", 0.125, 0.375, 0.2401], ["Ge", 0.375, 0.125, 0.2401], ["Ge", 0.125, 0.875, 0.2401], ["Ge", 0.375, 0.625, 0.2401], ["Ge", 0.625, 0.375, 0.2401], ["Ge", 0.875, 0.125, 0.2401], ["Ge", 0.625, 0.875, 0.2401], ["Ge", 0.875, 0.625, 0.2401], ["Ge", 0.0, 0.25, 0.1921], ["Ge", 0.25, 0.0, 0.1921], ["Ge", 0.0, 0.75, 0.1921], ["Ge", 0.25, 0.5, 0.1921], ["Ge", 0.5, 0.25, 0.1921], ["Ge", 0.75, 0.0, 0.1921], ["Ge", 0.5, 0.75, 0.1921], ["Ge", 0.75, 0.5, 0.1921], ["Ge", 0.125, 0.125, 0.1441], ["Ge", 0.375, 0.375, 0.1441], ["Ge", 0.125, 0.625, 0.1441], ["Ge", 0.375, 0.875, 0.1441], ["Ge", 0.625, 0.125, 0.1441], ["Ge", 0.875, 0.375, 0.1441], ["Ge", 0.625, 0.625, 0.1441], ["Ge", 0.875, 0.875, 0.1441], ["Ge", 0.0054, 0.0008, 0.0923], ["Ge", 0.2588, 0.2424, 0.0935], ["Ge", 0.0108, 0.4888, 0.0972], ["Ge", 0.2553, 0.7512, 0.0954], ["Ge", 0.5067, 0.9954, 0.0943], ["Ge", 0.7527, 0.2521, 0.0935], ["Ge", 0.5089, 0.4975, 0.0927], ["Ge", 0.7537, 0.7477, 0.0946], ["Ge", 0.1369, 0.3679, 0.0461], ["Ge", 0.3908, 0.1232, 0.0436], ["Ge", 0.1425, 0.8811, 0.0442], ["Ge", 0.389, 0.6327, 0.0478], ["Ge", 0.6439, 0.384, 0.0403], ["Ge", 0.8805, 0.1301, 0.0447], ["Ge", 0.6355, 0.8745, 0.0445], ["Ge", 0.8917, 0.6212, 0.0531], ["Ge", 0.9945, 0.268, 0.9955], ["Ge", 0.2967, 0.9747, 0.9932], ["Ge", 0.0326, 0.7262, 0.0069], ["Ge", 0.246, 0.5212, 0.0044], ["Ge", 0.5364, 0.2337, 0.9955], ["Ge", 0.7427, 0.0196, 0.9967], ["Ge", 0.5074, 0.7566, 0.994], ["Ge", 0.8053, 0.4974, 0.9936], ["Be", 0.8538, 0.8522, 0.8488], ["O", 0.7963, 0.9608, 0.9456], ["O", 0.5649, 0.6913, 0.9458], ["O", 0.1523, 0.3034, 0.701], ["O", 0.9511, 0.2673, 0.753], ["Be", 0.7056, 0.1213, 0.6132], ["Be", 0.75, 0.9658, 0.8022], ["O", 0.3873, 0.3037, 0.65], ["O", 0.0755, 0.4791, 0.7394], ["O", 0.3379, 0.6811, 0.7227], ["Be", 0.2741, 0.1328, 0.9032], ["O", 0.5761, 0.2465, 0.7687], ["O", 0.6292, 0.3996, 0.594], ["O", 0.0775, 0.3745, 0.8889], ["O", 0.0838, 0.7188, 0.5997], ["Be", 0.8475, 0.2577, 0.8574], ["O", 0.5852, 0.9464, 0.6948], ["O", 0.9648, 0.5641, 0.8936], ["Be", 0.7373, 0.2294, 0.683], ["O", 0.8813, 0.8945, 0.6612], ["O", 0.0406, 0.6776, 0.7722], ["Be", 0.2818, 0.5844, 0.9106], ["O", 0.5789, 0.6595, 0.8457], ["Be", 0.8947, 0.0463, 0.8384], ["Be", 0.2528, 0.9941, 0.662], ["O", 0.9528, 0.7609, 0.959], ["Ti", 0.6056, 0.4048, 0.7434], ["O", 0.2349, 0.8634, 0.764], ["Be", 0.323, 0.5972, 0.6135], ["Be", 0.1341, 0.2649, 0.9093], ["O", 0.1162, 0.704, 0.6946], ["O", 0.0085, 0.1155, 0.6009], ["O", 0.497, 0.2862, 0.9411], ["Be", 0.7631, 0.7444, 0.7653], ["Be", 0.7114, 0.9712, 0.9028], ["O", 0.4731, 0.1447, 0.6959], ["O", 0.3395, 0.5194, 0.8711], ["Ti", 0.0165, 0.9539, 0.6866], ["O", 0.3826, 0.7906, 0.8891], ["Be", 0.1615, 0.6572, 0.5628], ["Be", 0.4588, 0.0055, 0.7045], ["Ti", 0.3719, 0.3809, 0.903], ["O", 0.814, 0.8363, 0.7969], ["O", 0.8946, 0.6055, 0.7033], ["Be", 0.7993, 0.5495, 0.7333], ["Be", 0.1089, 0.7789, 0.7475], ["Be", 0.9353, 0.9171, 0.7834], ["Be", 0.021, 0.4037, 0.6106], ["Ti", 0.7786, 0.403, 0.5582], ["Be", 0.9012, 0.1433, 0.741], ["O", 0.89, 0.3887, 0.5967], ["Be", 0.0173, 0.1056, 0.905], ["O", 0.7816, 0.5865, 0.9453], ["Be", 0.3902, 0.3812, 0.5407], ["Be", 0.2403, 0.6404, 0.6883], ["O", 0.6104, 0.6468, 0.4867], ["Ti", 0.4624, 0.7599, 0.8339], ["Be", 0.5253, 0.231, 0.6605], ["O", 0.2691, 0.5, 0.6845], ["Be", 0.091, 0.5902, 0.875], ["Be", 0.798, 0.898, 0.6131], ["Be", 0.3378, 0.765, 0.764], ["O", 0.9427, 0.4486, 0.8103], ["O", 0.3736, 0.3108, 0.8449], ["Be", 0.5923, 0.3244, 0.9048], ["O", 0.1288, 0.6141, 0.9875], ["O", 0.1877, 0.8797, 0.8568], ["O", 0.016, 0.8886, 0.7417], ["Be", 0.1319, 0.4452, 0.6907], ["O", 0.4791, 0.485, 0.5333], ["Be", 0.9687, 0.0082, 0.5713], ["Be", 0.0862, 0.3983, 0.8363], ["O", 0.2875, 0.0213, 0.937], ["O", 0.7696, 0.262, 0.8092], ["O", 0.7805, 0.5353, 0.5269], ["O", 0.4926, 0.8139, 0.7666], ["O", 0.7678, 0.4135, 0.7381], ["Be", 0.3576, 0.5352, 0.7341], ["O", 0.6928, 0.259, 0.5332], ["O", 0.7182, 0.798, 0.722], ["Be", 0.5807, 0.8428, 0.6448], ["O", 0.9783, 0.9263, 0.8344], ["Be", 0.1967, 0.9303, 0.8097], ["Be", 0.6377, 0.3125, 0.8199], ["Be", 0.953, 0.7381, 0.5986], ["O", 0.7254, 0.0021, 0.5907], ["Ti", 0.6472, 0.5952, 0.9028], ["O", 0.3476, 0.2567, 0.7531], ["O", 0.7294, 0.6165, 0.7701], ["O", 0.1397, 0.532, 0.83], ["O", 0.5784, 0.1748, 0.6142], ["Be", 0.46, 0.1713, 0.7495], ["Be", 0.0511, 0.5457, 0.7882], ["Be", 0.5721, 0.2703, 0.5751], ["O", 0.4462, 0.5357, 0.6261], ["O", 0.0482, 0.1992, 0.9472], ["O", 0.1979, 0.0607, 0.7962], ["Be", 0.413, 0.9763, 0.6259], ["O", 0.5559, 0.0036, 0.524], ["O", 0.8824, 0.3495, 0.4996], ["O", 0.0148, 0.9678, 0.9169], ["Be", 0.9583, 0.4186, 0.9115], ["O", 0.6083, 0.4443, 0.8028], ["O", 0.801, 0.1879, 0.6399], ["Be", 0.9324, 0.5705, 0.6544], ["Be", 0.5383, 0.5953, 0.6702], ["O", 0.3243, 0.4762, 0.7794], ["O", 0.3284, 0.6925, 0.8112], ["O", 0.757, 0.5639, 0.8568], ["O", 0.2698, 0.2715, 0.9248], ["O", 0.4347, 0.2707, 0.5631], ["Be", 0.8655, 0.3516, 0.7788], ["O", 0.7451, 0.7693, 0.5265], ["Ti", 0.4355, 0.9542, 0.8993], ["O", 0.5724, 0.4586, 0.9051], ["Be", 0.6558, 0.4257, 0.6457], ["Be", 0.6969, 0.1674, 0.774], ["Be", 0.0677, 0.9206, 0.8735], ["Be", 0.8954, 0.6709, 0.9191], ["Be", 0.3809, 0.2075, 0.606], ["O", 0.2421, 0.5487, 0.5773], ["O", 0.6277, 0.6282, 0.5818], ["Be", 0.1627, 0.1698, 0.8237], ["O", 0.7101, 0.7975, 0.6336], ["O", 0.273, 0.3828, 0.5144], ["Ti", 0.2861, 0.2228, 0.6982], ["O", 0.1487, 0.1468, 0.8765], ["Be", 0.721, 0.6522, 0.622], ["O", 0.0396, 0.4827, 0.6511], ["O", 0.4868, 0.9235, 0.8377], ["O", 0.1628, 0.1604, 0.527], ["O", 0.4073, 0.8694, 0.9746], ["Be", 0.8711, 0.4894, 0.8561], ["Be", 0.6907, 0.642, 0.5374], ["O", 0.6414, 0.0189, 0.777], ["O", 0.9217, 0.3987, 0.9699], ["Be", 0.5783, 0.8103, 0.7206], ["O", 0.5156, 0.9119, 0.6057], ["O", 0.5192, 0.7383, 0.6757], ["Be", 0.0745, 0.3314, 0.7506], ["O", 0.3707, 0.9178, 0.6729], ["O", 0.0677, 0.5227, 0.5269], ["Be", 0.8525, 0.8482, 0.5302], ["Be", 0.2849, 0.5535, 0.8209], ["Be", 0.4592, 0.2065, 0.8563], ["Be", 0.3015, 0.3446, 0.7945], ["O", 0.3134, 0.5013, 0.9509], ["O", 0.2892, 0.7104, 0.6417], ["O", 0.4856, 0.4935, 0.7094], ["O", 0.1422, 0.9108, 0.6503], ["O", 0.154, 0.3034, 0.8021], ["Be", 0.3884, 0.4448, 0.663], ["O", 0.8662, 0.6451, 0.6165], ["O", 0.1127, 0.3361, 0.5819], ["O", 0.3926, 0.1024, 0.8751], ["Be", 0.0929, 0.2039, 0.5706], ["O", 0.4168, 0.0306, 0.758], ["Be", 0.6725, 0.5709, 0.8151], ["O", 0.7686, 0.9781, 0.8553], ["Be", 0.9125, 0.8773, 0.9302], ["O", 0.9679, 0.1048, 0.6917], ["O", 0.8472, 0.3704, 0.8848], ["O", 0.2279, 0.0711, 0.7057], ["O", 0.91, 0.8699, 0.5769], ["O", 0.67, 0.5541, 0.6606], ["Be", 0.7847, 0.806, 0.6786], ["O", 0.5885, 0.249, 0.8624], ["O", 0.3283, 0.0849, 0.6209], ["Be", 0.598, 0.972, 0.572], ["Be", 0.3816, 0.7697, 0.6773], ["Be", 0.5081, 0.9532, 0.7864], ["O", 0.5806, 0.9671, 0.9162], ["O", 0.6539, 0.1402, 0.9774], ["O", 0.2153, 0.7487, 0.5284], ["Be", 0.543, 0.523, 0.584], ["Be", 0.9307, 0.1483, 0.6428], ["O", 0.9616, 0.0441, 0.5226], ["O", 0.8718, 0.0467, 0.7821], ["O", 0.8836, 0.8612, 0.4785], ["Be", 0.2705, 0.0155, 0.7543], ["O", 0.6298, 0.319, 0.6788], ["O", 0.857, 0.7837, 0.8919], ["Be", 0.669, 0.0218, 0.7245], ["Be", 0.0228, 0.617, 0.7243], ["O", 0.1836, 0.6699, 0.8986], ["Be", 0.152, 0.765, 0.6426], ["Be", 0.2477, 0.7747, 0.8778], ["O", 0.7468, 0.1422, 0.7229], ["Be", 0.1732, 0.4432, 0.5533], ["O", 0.9228, 0.151, 0.8682]]}, "structure_after_r2scan": {"lattice_angstrom": [[11.361, 0.0, 0.0], [0.0, 11.361, 0.0], [0.0, 0.0, 29.574]], "sites_fractional": [["Ge", 0.9694, 0.9814, 0.4727], ["Ge", 0.1995, 0.249, 0.4901], ["Ge", 0.9398, 0.5092, 0.4979], ["Ge", 0.2813, 0.7887, 0.4848], ["Ge", 0.4503, 0.954, 0.4856], ["Ge", 0.7537, 0.2703, 0.4829], ["Ge", 0.5111, 0.5273, 0.4808], ["Ge", 0.7382, 0.7603, 0.4681], ["Ge", 0.1059, 0.3777, 0.4323], ["Ge", 0.3606, 0.1274, 0.4406], ["Ge", 0.1335, 0.8797, 0.4346], ["Ge", 0.3642, 0.631, 0.4354], ["Ge", 0.6169, 0.3791, 0.4341], ["Ge", 0.8611, 0.1284, 0.432], ["Ge", 0.6007, 0.8847, 0.4279], ["Ge", 0.8742, 0.6199, 0.4288], ["Ge", 0.9935, 0.2488, 0.3841], ["Ge", 0.2504, 0.006, 0.3853], ["Ge", 0.0058, 0.7515, 0.386], ["Ge", 0.2443, 0.4977, 0.387], ["Ge", 0.4928, 0.2463, 0.3882], ["Ge", 0.742, 0.9996, 0.3839], ["Ge", 0.4926, 0.7433, 0.3832], ["Ge", 0.7464, 0.4948, 0.3838], ["Ge", 0.125, 0.125, 0.3361], ["Ge", 0.375, 0.375, 0.3361], ["Ge", 0.125, 0.625, 0.3361], ["Ge", 0.375, 0.875, 0.3361], ["Ge", 0.625, 0.125, 0.3361], ["Ge", 0.875, 0.375, 0.3361], ["Ge", 0.625, 0.625, 0.3361], ["Ge", 0.875, 0.875, 0.3361], ["Ge", 0.0, 0.0, 0.2881], ["Ge", 0.25, 0.25, 0.2881], ["Ge", 0.0, 0.5, 0.2881], ["Ge", 0.25, 0.75, 0.2881], ["Ge", 0.5, 0.0, 0.2881], ["Ge", 0.75, 0.25, 0.2881], ["Ge", 0.5, 0.5, 0.2881], ["Ge", 0.75, 0.75, 0.2881], ["Ge", 0.125, 0.375, 0.2401], ["Ge", 0.375, 0.125, 0.2401], ["Ge", 0.125, 0.875, 0.2401], ["Ge", 0.375, 0.625, 0.2401], ["Ge", 0.625, 0.375, 0.2401], ["Ge", 0.875, 0.125, 0.2401], ["Ge", 0.625, 0.875, 0.2401], ["Ge", 0.875, 0.625, 0.2401], ["Ge", 0.0, 0.25, 0.1921], ["Ge", 0.25, 0.0, 0.1921], ["Ge", 0.0, 0.75, 0.1921], ["Ge", 0.25, 0.5, 0.1921], ["Ge", 0.5, 0.25, 0.1921], ["Ge", 0.75, 0.0, 0.1921], ["Ge", 0.5, 0.75, 0.1921], ["Ge", 0.75, 0.5, 0.1921], ["Ge", 0.125, 0.125, 0.1441], ["Ge", 0.375, 0.375, 0.1441], ["Ge", 0.125, 0.625, 0.1441], ["Ge", 0.375, 0.875, 0.1441], ["Ge", 0.625, 0.125, 0.1441], ["Ge", 0.875, 0.375, 0.1441], ["Ge", 0.625, 0.625, 0.1441], ["Ge", 0.875, 0.875, 0.1441], ["Ge", 0.0044, 0.0009, 0.0942], ["Ge", 0.2565, 0.2431, 0.095], ["Ge", 0.0092, 0.4891, 0.0981], ["Ge", 0.2524, 0.7524, 0.0964], ["Ge", 0.5052, 0.9949, 0.0957], ["Ge", 0.7508, 0.2519, 0.095], ["Ge", 0.5069, 0.4975, 0.0948], ["Ge", 0.7515, 0.7479, 0.0964], ["Ge", 0.1324, 0.3659, 0.0472], ["Ge", 0.3849, 0.1204, 0.0462], ["Ge", 0.1354, 0.8804, 0.0453], ["Ge", 0.3835, 0.6292, 0.0506], ["Ge", 0.6376, 0.3816, 0.0427], ["Ge", 0.8772, 0.1273, 0.0473], ["Ge", 0.6301, 0.8703, 0.0462], ["Ge", 0.8854, 0.6196, 0.0553], ["Ge", 0.9875, 0.2657, 0.999], ["Ge", 0.2891, 0.9746, 0.9967], ["Ge", 0.0242, 0.7248, 0.0098], ["Ge", 0.239, 0.5208, 0.0077], ["Ge", 0.5303, 0.2296, 0.0004], ["Ge", 0.7376, 0.0166, 0.0012], ["Ge", 0.4963, 0.7545, 0.9982], ["Ge", 0.7967, 0.4947, 0.9977], ["Be", 0.8395, 0.848, 0.853], ["O", 0.7867, 0.9585, 0.9496], ["O", 0.549, 0.6848, 0.9502], ["O", 0.1385, 0.3004, 0.7067], ["O", 0.9378, 0.2614, 0.7575], ["Be", 0.6817, 0.1041, 0.617], ["Be", 0.7355, 0.9627, 0.8071], ["O", 0.3786, 0.31, 0.6585], ["O", 0.0611, 0.4764, 0.7442], ["O", 0.3215, 0.6782, 0.728], ["Be", 0.2663, 0.1321, 0.9059], ["O", 0.5617, 0.2409, 0.7733], ["O", 0.6087, 0.3865, 0.6], ["O", 0.066, 0.3718, 0.8935], ["O", 0.0755, 0.7114, 0.6017], ["Be", 0.8351, 0.2527, 0.8619], ["O", 0.5714, 0.9433, 0.7006], ["O", 0.951, 0.5604, 0.8985], ["Be", 0.7175, 0.2178, 0.6865], ["O", 0.8605, 0.8866, 0.6666], ["O", 0.0275, 0.6754, 0.7769], ["Be", 0.2684, 0.5848, 0.9137], ["O", 0.5642, 0.6551, 0.8505], ["Be", 0.8823, 0.0423, 0.8424], ["Be", 0.2423, 0.9826, 0.6651], ["O", 0.9394, 0.7566, 0.963], ["Ti", 0.5913, 0.3987, 0.7477], ["O", 0.2177, 0.8622, 0.7661], ["Be", 0.3122, 0.5928, 0.6172], ["Be", 0.126, 0.2626, 0.9127], ["O", 0.1003, 0.6995, 0.6983], ["O", 0.9851, 0.1077, 0.6026], ["O", 0.488, 0.2785, 0.9466], ["Be", 0.7477, 0.7387, 0.7704], ["Be", 0.6981, 0.9684, 0.9076], ["O", 0.4566, 0.14, 0.6987], ["O", 0.3249, 0.5183, 0.8743], ["Ti", 0.9991, 0.9461, 0.6895], ["O", 0.3731, 0.79, 0.8919], ["Be", 0.1504, 0.6447, 0.5643], ["Be", 0.4456, 0.0016, 0.7069], ["Ti", 0.3636, 0.3819, 0.9049], ["O", 0.7974, 0.8322, 0.8015], ["O", 0.8806, 0.6014, 0.7092], ["Be", 0.7872, 0.5433, 0.7393], ["Be", 0.0933, 0.776, 0.7507], ["Be", 0.9198, 0.9127, 0.7874], ["Be", 0.9978, 0.3978, 0.6156], ["Ti", 0.7565, 0.4248, 0.5645], ["Be", 0.8865, 0.1385, 0.7452], ["O", 0.8599, 0.3894, 0.6033], ["Be", 0.0096, 0.1012, 0.9081], ["O", 0.7655, 0.583, 0.9501], ["Be", 0.3828, 0.3656, 0.5423], ["Be", 0.2245, 0.6368, 0.6925], ["O", 0.6211, 0.6347, 0.4917], ["Ti", 0.452, 0.759, 0.8365], ["Be", 0.4998, 0.2316, 0.6637], ["O", 0.2559, 0.498, 0.6894], ["Be", 0.0766, 0.5889, 0.879], ["Be", 0.7836, 0.8812, 0.6177], ["Be", 0.3175, 0.7637, 0.7687], ["O", 0.9271, 0.4432, 0.8151], ["O", 0.3627, 0.3103, 0.8475], ["Be", 0.5791, 0.3184, 0.9097], ["O", 0.1204, 0.6121, 0.9921], ["O", 0.1789, 0.8801, 0.8585], ["O", 0.9995, 0.885, 0.7452], ["Be", 0.1186, 0.4401, 0.6958], ["O", 0.4695, 0.4757, 0.5366], ["Be", 0.9492, 0.9945, 0.5771], ["Be", 0.0733, 0.3946, 0.8406], ["O", 0.2829, 0.0224, 0.9409], ["O", 0.756, 0.2571, 0.8141], ["O", 0.8179, 0.5612, 0.5317], ["O", 0.4768, 0.8098, 0.771], ["O", 0.7528, 0.4082, 0.7431], ["Be", 0.3426, 0.5334, 0.7382], ["O", 0.6852, 0.2718, 0.538], ["O", 0.7016, 0.7886, 0.7267], ["Be", 0.5675, 0.8096, 0.6446], ["O", 0.9648, 0.92, 0.8386], ["Be", 0.1802, 0.931, 0.8112], ["Be", 0.6244, 0.3078, 0.8244], ["Be", 0.9446, 0.728, 0.6018], ["O", 0.7046, 0.9832, 0.5964], ["Ti", 0.6298, 0.5888, 0.907], ["O", 0.3355, 0.2556, 0.7568], ["O", 0.7185, 0.6103, 0.7764], ["O", 0.1238, 0.5288, 0.8343], ["O", 0.5544, 0.1626, 0.6152], ["Be", 0.4452, 0.1674, 0.7524], ["Be", 0.0354, 0.5425, 0.7927], ["Be", 0.5686, 0.2647, 0.5749], ["O", 0.4387, 0.5358, 0.6293], ["O", 0.0405, 0.1954, 0.9512], ["O", 0.1802, 0.0611, 0.7972], ["Be", 0.4006, 0.9426, 0.6265], ["O", 0.533, 0.9989, 0.5315], ["O", 0.8701, 0.3624, 0.5067], ["O", 0.0062, 0.9624, 0.9206], ["Be", 0.9471, 0.4146, 0.9156], ["O", 0.5924, 0.4386, 0.8073], ["O", 0.7769, 0.1728, 0.6431], ["Be", 0.9231, 0.5643, 0.6613], ["Be", 0.5279, 0.5868, 0.6754], ["O", 0.3102, 0.4766, 0.7838], ["O", 0.3054, 0.6979, 0.8183], ["O", 0.7398, 0.5537, 0.8624], ["O", 0.2618, 0.2709, 0.9279], ["O", 0.4355, 0.2511, 0.5585], ["Be", 0.8522, 0.3454, 0.7833], ["O", 0.7349, 0.7841, 0.5289], ["Ti", 0.4247, 0.9523, 0.9016], ["O", 0.5507, 0.4528, 0.9094], ["Be", 0.6402, 0.4141, 0.6506], ["Be", 0.6823, 0.1632, 0.7784], ["Be", 0.0585, 0.9147, 0.8766], ["Be", 0.8801, 0.667, 0.9227], ["Be", 0.4191, 0.1469, 0.5935], ["O", 0.2304, 0.5383, 0.5831], ["O", 0.6516, 0.5868, 0.5804], ["Be", 0.15, 0.1683, 0.8266], ["O", 0.6984, 0.7745, 0.6371], ["O", 0.2563, 0.367, 0.5235], ["Ti", 0.2763, 0.2266, 0.7007], ["O", 0.1397, 0.1446, 0.88], ["Be", 0.7221, 0.6322, 0.627], ["O", 0.0235, 0.4719, 0.6565], ["O", 0.483, 0.9205, 0.8417], ["O", 0.1122, 0.1591, 0.5239], ["O", 0.3919, 0.8624, 0.9805], ["Be", 0.8559, 0.4821, 0.8605], ["Be", 0.7012, 0.6477, 0.5374], ["O", 0.6281, 0.0163, 0.7819], ["O", 0.9126, 0.3965, 0.9748], ["Be", 0.5638, 0.8094, 0.7243], ["O", 0.5024, 0.8741, 0.6064], ["O", 0.5059, 0.7279, 0.6809], ["Be", 0.0607, 0.3266, 0.7548], ["O", 0.3591, 0.9067, 0.6765], ["O", 0.0647, 0.5281, 0.5309], ["Be", 0.8496, 0.8668, 0.5326], ["Be", 0.2668, 0.5525, 0.8246], ["Be", 0.4468, 0.2043, 0.8579], ["Be", 0.2891, 0.3433, 0.7977], ["O", 0.3044, 0.5027, 0.9541], ["O", 0.2766, 0.7044, 0.6462], ["O", 0.4738, 0.4932, 0.7146], ["O", 0.1284, 0.9047, 0.654], ["O", 0.1411, 0.3017, 0.8065], ["Be", 0.376, 0.445, 0.6678], ["O", 0.8627, 0.6343, 0.6225], ["O", 0.0833, 0.3312, 0.5848], ["O", 0.3809, 0.0997, 0.8765], ["Be", 0.0616, 0.201, 0.5717], ["O", 0.4026, 0.0276, 0.7619], ["Be", 0.6574, 0.5636, 0.82], ["O", 0.755, 0.9753, 0.8601], ["Be", 0.9012, 0.8736, 0.9336], ["O", 0.9513, 0.0974, 0.6944], ["O", 0.835, 0.3641, 0.8905], ["O", 0.2226, 0.07, 0.7055], ["O", 0.8976, 0.8566, 0.5841], ["O", 0.6588, 0.5433, 0.6643], ["Be", 0.7693, 0.7933, 0.6837], ["O", 0.5754, 0.2453, 0.867], ["O", 0.3355, 0.055, 0.614], ["Be", 0.5847, 0.9432, 0.5745], ["Be", 0.368, 0.7612, 0.6827], ["Be", 0.4948, 0.9515, 0.7897], ["O", 0.5676, 0.9646, 0.9226], ["O", 0.6508, 0.1389, 0.9843], ["O", 0.2169, 0.7397, 0.533], ["Be", 0.5323, 0.5078, 0.5871], ["Be", 0.9078, 0.1371, 0.6458], ["O", 0.9118, 0.0044, 0.5278], ["O", 0.8581, 0.0422, 0.7867], ["O", 0.8849, 0.8447, 0.4766], ["Be", 0.2568, 0.017, 0.7558], ["O", 0.6138, 0.3092, 0.683], ["O", 0.8405, 0.7796, 0.8962], ["Be", 0.6555, 0.0176, 0.7295], ["Be", 0.0098, 0.6132, 0.7295], ["O", 0.1715, 0.6702, 0.9004], ["Be", 0.1406, 0.7598, 0.6446], ["Be", 0.2405, 0.7652, 0.8719], ["O", 0.7334, 0.1375, 0.7277], ["Be", 0.1599, 0.4354, 0.5589], ["O", 0.9119, 0.1462, 0.8726]]}, "definitions": "The barrier for holes is the channel's valence edge less the insulator's, and that for electrons is the insulator's conduction edge less the channel's. By our own rule, the glass's valence edge passes over one filled level for every 20 anions, which in oxides usually puts it 0.2 to 0.7 eV under the highest, and with nitrogen can put it further. Its conduction edge passes over up to as many empty levels that are spread over fewer than ten atoms.", "run_times": ["r²SCAN and HSE06 on the channel's crystal in our DFT code (8 atoms): 44 s on 16 vCPUs (Intel Xeon).", "melt, quench and vibrations of the glass with PET-MAD, 6 runs (143 atoms): 4,485 to 5,767 s each on 4 vCPUs (AMD EPYC).", "r²SCAN relaxation of the glass in our DFT code, 6 runs (143 atoms): 129 to 551 s each on 16 vCPUs (AMD EPYC, Intel Xeon).", "levels of the glass in our DFT code, once with HSE06 and twice with dielectric-dependent PBE0, 6 runs (143 atoms): 207 to 788 s each on 16 vCPUs (AMD EPYC, Intel Xeon).", "melt and quench of the insulator on the channel with PET-MAD, 10 runs (278 atoms): 787 to 2,711 s each on 16 vCPUs (AMD EPYC, Intel Xeon).", "r²SCAN relaxation of the stack in our DFT code, 10 runs (278 atoms): 157 to 443 s each on 16 vCPUs (AMD EPYC, Intel Xeon)."]}